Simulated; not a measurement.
{"material": "amorphous Mg₀.₈Al₀.₂O₁.₁ on 4H-SiC", "family": "amorphous insulators on GaN and silicon carbide", "design": {"channel": "4H-SiC", "host": "Mg", "guest": "Al", "share": 0.2, "nitrogen": 0}, "what": "one cell of amorphous Mg₀.₈Al₀.₂O₁.₁", "formula": "Al12Mg48O66", "method": "Quenched from the melt with the learned potential PET-MAD, which also gave the vibrations, and relaxed with its cell in r²SCAN (our DFT code). The gap with vibrations is from one snapshot, so its difference from the gap at rest is noisy. A gap is at Γ. It passes over one filled level for every 20 anions, and up to as many empty ones that are spread over fewer than ten atoms. The optical permittivity is from r²SCAN in VASP.", "check_against_measurements": {"summary": "Barriers for holes were compared with 18 photoemission values from three groups, mostly of simple oxides on GaN. A change of insulator within one group's values was 0.63 eV off, against 1.03 eV for predicting no change, but among the metal oxides alone it was hardly better than predicting no change. Barriers for electrons failed the same check (1.6 eV off, no better than no change), and oxynitrides, the interface's own dipole and the other properties are unchecked.", "properties": {"barrier for holes": {"bar": "missed, with an error in a change of 0.63 eV, where 0.5 was allowed and predicting no change gives 1.03", "least_change_taken_as_resolved": "0.65 eV"}}, "failed": {"barrier for electrons": "an error in a change of 1.63 eV, against a bar of 0.50 and 1.60 for predicting no change"}}, "known_limit": "Against 12 measured cases on GaN and SiC, ten of this method's conduction edges were within about 0.8 eV, as often high as low. MgO's was about 3 eV too low, and that of an oxide of Al and Ti 1.5 eV too high. So a change in the barrier for electrons between insulators was no better than predicting none.", "caveats": ["By our own rule, a cell is partly crystallised if its cations' strongest Bragg peak is over half a perfect crystal's. Glassy ones have 0.15 to 0.4 of it, and some lie between.", "The hybrid's gaps of these glasses can miss those of real films by about 2 eV either way. Silica's is 9.9 eV against a measured 8.9 (Afanas'ev and Stesmans, 2000), and MgO's barriers on GaN are 2.3 eV for holes and 0.1 for electrons, against a measured 1.2 and 2.8 (Supardan and colleagues, 2019)."], "quench_ps": 14.4, "partly_crystallised": false, "density_g_cm3": 2.804, "optical_permittivity_zz": 2.779, "gap_ev": {"r2scan": 3.385, "hse06": 4.378, "dielectric_dependent_pbe0": 6.142, "dielectric_dependent_pbe0_with_vibrations": 5.611}, "cations": {"Al": {"anions_around": 4.083, "median_bond_angstrom": 1.765}, "Mg": {"anions_around": 4.354, "median_bond_angstrom": 2.002}}, "largest_force_left_ev_angstrom": 0.046, "structure_from_learned_potential": {"lattice_angstrom": [[11.419, 0.0, 0.0], [0.0, 11.419, 0.0], [0.0, 0.0, 11.419]], "sites_fractional": [["Mg", 0.9354, 0.6294, 0.1031], ["O", 0.8349, 0.1676, 0.2375], ["O", 0.5772, 0.2172, 0.5068], ["O", 0.013, 0.23, 0.968], ["O", 0.5014, 0.2253, 0.7446], ["Mg", 0.2864, 0.94, 0.0295], ["Mg", 0.2743, 0.4761, 0.6742], ["Mg", 0.6134, 0.3095, 0.646], ["O", 0.5867, 0.4711, 0.9215], ["Al", 0.0136, 0.0302, 0.707], ["Mg", 0.6091, 0.2892, 0.8794], ["O", 0.7067, 0.018, 0.3641], ["O", 0.5622, 0.7391, 0.5697], ["Mg", 0.2083, 0.6473, 0.0155], ["O", 0.1257, 0.0339, 0.3629], ["Al", 0.9383, 0.2484, 0.5757], ["Mg", 0.0383, 0.5577, 0.8011], ["O", 0.8704, 0.144, 0.4853], ["Mg", 0.9777, 0.148, 0.3399], ["Al", 0.1678, 0.2986, 0.3742], ["Al", 0.2839, 0.4257, 0.9378], ["Al", 0.3516, 0.2497, 0.7582], ["O", 0.9568, 0.8046, 0.0065], ["Mg", 0.6006, 0.4562, 0.3187], ["Mg", 0.0464, 0.4642, 0.5107], ["O", 0.235, 0.7955, 0.9305], ["O", 0.0697, 0.2791, 0.4956], ["Mg", 0.8148, 0.3294, 0.177], ["Mg", 0.4062, 0.3318, 0.232], ["O", 0.0394, 0.8224, 0.2974], ["Al", 0.5111, 0.54, 0.806], ["O", 0.8153, 0.0723, 0.8642], ["Mg", 0.6695, 0.744, 0.4049], ["O", 0.3656, 0.4881, 0.8217], ["O", 0.5434, 0.8124, 0.3114], ["O", 0.2511, 0.901, 0.1985], ["O", 0.5646, 0.7752, 0.0807], ["Mg", 0.5104, 0.4808, 0.0796], ["Mg", 0.0865, 0.1641, 0.1082], ["Mg", 0.5458, 0.9848, 0.3065], ["Mg", 0.7976, 0.9739, 0.5076], ["O", 0.4384, 0.4155, 0.378], ["Mg", 0.4601, 0.0585, 0.8406], ["Mg", 0.8604, 0.2377, 0.87], ["Mg", 0.5907, 0.838, 0.7179], ["O", 0.2194, 0.0954, 0.0219], ["O", 0.9115, 0.4529, 0.8584], ["O", 0.9943, 0.1861, 0.7057], ["O", 0.1498, 0.5046, 0.9332], ["O", 0.8217, 0.7994, 0.4644], ["O", 0.1308, 0.014, 0.6079], ["O", 0.7429, 0.2966, 0.0115], ["Mg", 0.0569, 0.4936, 0.2526], ["Mg", 0.8381, 0.7371, 0.8899], ["O", 0.49, 0.6952, 0.7997], ["O", 0.1135, 0.5294, 0.6526], ["O", 0.4279, 0.9965, 0.4295], ["O", 0.2778, 0.8218, 0.5627], ["Mg", 0.6989, 0.6853, 0.1355], ["O", 0.9357, 0.4514, 0.1309], ["Mg", 0.2266, 0.7296, 0.2241], ["O", 0.3255, 0.595, 0.5706], ["Mg", 0.5983, 0.213, 0.0969], ["Mg", 0.6084, 0.9331, 0.0384], ["Mg", 0.349, 0.2034, 0.0409], ["O", 0.3601, 0.6746, 0.0944], ["Mg", 0.1463, 0.1473, 0.877], ["Mg", 0.5321, 0.0516, 0.5695], ["O", 0.0117, 0.0101, 0.1444], ["Al", 0.4747, 0.7109, 0.2032], ["O", 0.6719, 0.5711, 0.444], ["O", 0.0364, 0.7525, 0.515], ["O", 0.7787, 0.6204, 0.6644], ["O", 0.0536, 0.9939, 0.8505], ["O", 0.4476, 0.9387, 0.9602], ["O", 0.8421, 0.7133, 0.239], ["O", 0.751, 0.3645, 0.3366], ["Mg", 0.8175, 0.4827, 0.4322], ["O", 0.7858, 0.945, 0.1034], ["Mg", 0.289, 0.9602, 0.6675], ["Mg", 0.433, 0.7663, 0.9552], ["Mg", 0.8191, 0.457, 0.7135], ["Mg", 0.9178, 0.9952, 0.9841], ["O", 0.7897, 0.6243, 0.0071], ["O", 0.5718, 0.4889, 0.6695], ["O", 0.1788, 0.453, 0.3759], ["Al", 0.6428, 0.6043, 0.5914], ["Mg", 0.7633, 0.4652, 0.9607], ["O", 0.1077, 0.628, 0.1544], ["Al", 0.7754, 0.9753, 0.7559], ["O", 0.283, 0.1119, 0.748], ["O", 0.3671, 0.1731, 0.2077], ["Al", 0.939, 0.7252, 0.3806], ["O", 0.4562, 0.9475, 0.6992], ["O", 0.898, 0.9397, 0.6609], ["O", 0.8869, 0.3949, 0.5687], ["Al", 0.1119, 0.9458, 0.2392], ["Mg", 0.1911, 0.1823, 0.5868], ["O", 0.5661, 0.3527, 0.179], ["Mg", 0.4078, 0.8215, 0.4292], ["O", 0.2647, 0.286, 0.8818], ["O", 0.2789, 0.2115, 0.432], ["Mg", 0.3051, 0.077, 0.3305], ["O", 0.3541, 0.6904, 0.3265], ["Mg", 0.0752, 0.8267, 0.8832], ["Mg", 0.4185, 0.2902, 0.4891], ["Mg", 0.914, 0.8523, 0.1648], ["Mg", 0.1201, 0.9004, 0.4821], ["Mg", 0.7238, 0.2042, 0.3996], ["Mg", 0.0147, 0.3986, 0.9874], ["O", 0.737, 0.3129, 0.7609], ["Mg", 0.9001, 0.7535, 0.6296], ["O", 0.7231, 0.8493, 0.8273], ["O", 0.9617, 0.5647, 0.3898], ["Mg", 0.3329, 0.5416, 0.4082], ["Al", 0.7494, 0.044, 0.2143], ["O", 0.6039, 0.0593, 0.1637], ["O", 0.678, 0.9889, 0.6363], ["O", 0.3067, 0.3184, 0.6295], ["Mg", 0.1721, 0.6794, 0.5819], ["O", 0.3512, 0.4002, 0.0726], ["O", 0.0842, 0.2596, 0.2526], ["O", 0.5715, 0.5868, 0.2055], ["O", 0.5005, 0.1849, 0.9629], ["O", 0.9829, 0.7184, 0.7835], ["Mg", 0.4049, 0.7228, 0.6479]]}, "structure_after_r2scan": {"lattice_angstrom": [[11.331, -0.145, 0.088], [-0.145, 11.5, 0.121], [0.088, 0.121, 11.577]], "sites_fractional": [["Mg", 0.9221, 0.6303, 0.1079], ["O", 0.7986, 0.1841, 0.2414], ["O", 0.5778, 0.2253, 0.5151], ["O", 0.0038, 0.2255, 0.9676], ["O", 0.5, 0.2356, 0.7617], ["Mg", 0.2779, 0.9441, 0.0263], ["Mg", 0.2706, 0.4593, 0.6716], ["Mg", 0.6072, 0.3203, 0.6572], ["O", 0.5823, 0.4696, 0.9188], ["Al", 0.0251, 0.0317, 0.7018], ["Mg", 0.608, 0.2873, 0.8968], ["O", 0.7485, 0.9645, 0.3348], ["O", 0.5523, 0.7383, 0.5785], ["Mg", 0.2028, 0.6516, 0.0165], ["O", 0.167, 0.0077, 0.3816], ["Al", 0.9405, 0.2458, 0.5628], ["Mg", 0.0436, 0.5574, 0.8048], ["O", 0.8662, 0.1487, 0.4713], ["Mg", 0.9499, 0.1488, 0.3161], ["Al", 0.1649, 0.2961, 0.3638], ["Al", 0.2803, 0.4301, 0.935], ["Al", 0.3475, 0.2394, 0.7677], ["O", 0.9446, 0.8232, 0.0021], ["Mg", 0.5992, 0.4693, 0.3187], ["Mg", 0.0511, 0.4618, 0.5065], ["O", 0.233, 0.7997, 0.9241], ["O", 0.0742, 0.2846, 0.4889], ["Mg", 0.7798, 0.3424, 0.17], ["Mg", 0.3985, 0.3458, 0.2348], ["O", 0.0358, 0.8119, 0.291], ["Al", 0.5105, 0.5403, 0.8065], ["O", 0.8072, 0.078, 0.8336], ["Mg", 0.7132, 0.7414, 0.3584], ["O", 0.3595, 0.4934, 0.8151], ["O", 0.552, 0.7902, 0.3165], ["O", 0.2365, 0.8988, 0.1839], ["O", 0.5582, 0.7803, 0.0824], ["Mg", 0.5148, 0.4707, 0.0748], ["Mg", 0.0699, 0.1581, 0.1101], ["Mg", 0.5731, 0.9539, 0.3262], ["Mg", 0.8157, 0.9631, 0.4904], ["O", 0.4382, 0.4223, 0.3783], ["Mg", 0.4657, 0.0655, 0.8522], ["Mg", 0.8516, 0.2418, 0.8704], ["Mg", 0.5889, 0.8383, 0.7153], ["O", 0.2057, 0.0969, 0.033], ["O", 0.9166, 0.4509, 0.852], ["O", 0.007, 0.1831, 0.6845], ["O", 0.1472, 0.5064, 0.9382], ["O", 0.8408, 0.7867, 0.4672], ["O", 0.1592, 0.0162, 0.6249], ["O", 0.7507, 0.3078, 0.0018], ["Mg", 0.0511, 0.4984, 0.2484], ["Mg", 0.8413, 0.7389, 0.885], ["O", 0.4911, 0.6949, 0.8099], ["O", 0.1101, 0.5206, 0.6543], ["O", 0.4477, 0.9866, 0.4346], ["O", 0.2925, 0.8124, 0.5993], ["Mg", 0.6859, 0.6804, 0.1128], ["O", 0.9275, 0.4532, 0.1347], ["Mg", 0.2181, 0.7331, 0.2234], ["O", 0.3218, 0.5826, 0.5671], ["Mg", 0.5411, 0.1921, 0.1385], ["Mg", 0.5917, 0.942, 0.0526], ["Mg", 0.3346, 0.2103, 0.0397], ["O", 0.3496, 0.6813, 0.0998], ["Mg", 0.1416, 0.1454, 0.8853], ["Mg", 0.5389, 0.0538, 0.5727], ["O", 0.9947, 0.0238, 0.2001], ["Al", 0.4682, 0.7087, 0.2052], ["O", 0.6721, 0.5836, 0.437], ["O", 0.0593, 0.7586, 0.5248], ["O", 0.786, 0.6127, 0.6496], ["O", 0.0459, 0.9971, 0.8477], ["O", 0.443, 0.9409, 0.9655], ["O", 0.8148, 0.7173, 0.2184], ["O", 0.7487, 0.3855, 0.3374], ["Mg", 0.8181, 0.4957, 0.436], ["O", 0.7791, 0.9691, 0.0817], ["Mg", 0.3035, 0.9517, 0.7054], ["Mg", 0.4285, 0.7697, 0.9601], ["Mg", 0.8317, 0.4553, 0.7041], ["Mg", 0.8931, 0.99, 0.9524], ["O", 0.7878, 0.6206, 0.9945], ["O", 0.5657, 0.5001, 0.667], ["O", 0.1798, 0.4502, 0.3595], ["Al", 0.6447, 0.6132, 0.5828], ["Mg", 0.7618, 0.4668, 0.9368], ["O", 0.0969, 0.633, 0.1493], ["Al", 0.7808, 0.9771, 0.7279], ["O", 0.2956, 0.0968, 0.7934], ["O", 0.3771, 0.1833, 0.2048], ["Al", 0.9693, 0.7286, 0.4034], ["O", 0.4751, 0.9659, 0.7116], ["O", 0.9127, 0.9438, 0.6446], ["O", 0.887, 0.3893, 0.5595], ["Al", 0.1129, 0.9437, 0.2589], ["Mg", 0.1872, 0.1813, 0.5715], ["O", 0.5708, 0.3507, 0.1825], ["Mg", 0.4328, 0.8008, 0.448], ["O", 0.2578, 0.2907, 0.8825], ["O", 0.2829, 0.2176, 0.4207], ["Mg", 0.3268, 0.0761, 0.3342], ["O", 0.3461, 0.6965, 0.3303], ["Mg", 0.0724, 0.8317, 0.8846], ["Mg", 0.4193, 0.2952, 0.4888], ["Mg", 0.9001, 0.8632, 0.1665], ["Mg", 0.1639, 0.8984, 0.5099], ["Mg", 0.7229, 0.2316, 0.4028], ["Mg", 0.0017, 0.3958, 0.9925], ["O", 0.7332, 0.326, 0.7655], ["Mg", 0.9035, 0.755, 0.6343], ["O", 0.7414, 0.8434, 0.7968], ["O", 0.9711, 0.5724, 0.3936], ["Mg", 0.3274, 0.5432, 0.4045], ["Al", 0.7476, 0.0475, 0.2045], ["O", 0.5924, 0.045, 0.1875], ["O", 0.6887, 0.9833, 0.6078], ["O", 0.3053, 0.2993, 0.6338], ["Mg", 0.1783, 0.6727, 0.597], ["O", 0.3495, 0.4007, 0.068], ["O", 0.0789, 0.2519, 0.2499], ["O", 0.5596, 0.5826, 0.1934], ["O", 0.4966, 0.1811, 0.9799], ["O", 0.9895, 0.7175, 0.7852], ["Mg", 0.405, 0.6959, 0.6607]]}, "run_times": ["r²SCAN and HSE06 on the channel's crystal in our DFT code (8 atoms): 8 s on 16 vCPUs (Intel Xeon).", "melt, quench and vibrations of the glass with PET-MAD, 6 runs (126 atoms): 2,616 to 4,400 s each on 4 vCPUs (AMD EPYC).", "r²SCAN relaxation of the glass in our DFT code, 6 runs (126 atoms): 61 to 354 s each on 16 vCPUs (AMD EPYC, Intel Xeon).", "levels of the glass in our DFT code, once with HSE06 and twice with dielectric-dependent PBE0, 6 runs (126 atoms): 252 to 393 s each on 16 vCPUs (AMD EPYC, Intel Xeon).", "melt and quench of the insulator on the channel with PET-MAD, 10 runs (306 atoms): 927 to 3,823 s each on 16 vCPUs (AMD EPYC, Intel Xeon).", "r²SCAN relaxation of the stack in our DFT code, 10 runs (402 atoms): 148 to 509 s each on 16 vCPUs (AMD EPYC, Intel Xeon)."]}